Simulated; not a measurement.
{"formula": "BaLaAuSe3", "space_group": "Cmcm", "property": "electronic permittivity and Born charges", "method": {"name": "HSE06 perturbation theory, with the ions held, on the structure from r²SCAN+rVV10", "program": "dft", "known_error": "In our tests of HSE06 on 19 crystals without moments, the electronic permittivity was typically 2% from the measured one, and at worst 35% too low."}, "notes": ["The indices and the reflectance, at normal incidence, hold well below the gap and above the vibrations, and the polarisability is by Clausius and Mossotti's relation. A single permittivity is a mean over directions, and the single index and the reflectance follow from the mean electronic permittivity. The principal indices are listed lowest first, and the birefringence is their spread.", "Tensors have x along a and y in the plane of a and b, and a Born tensor is that of the atom at its site's listed position, with a row for each direction of the field. An element's sites are numbered in the structure's order.", "The structure's stability wasn't tested in HSE06.", "The values leave out spin–orbit coupling.", "The remaining notes are on the crystal's structure and ground state.", "The gap in r²SCAN+rVV10 is typically 20 to 30% too narrow, by our tests."], "caution": "Some of these results are doubtful; see the notes after them.", "structure": {"cell": {"a": 4.333, "b": 14.15, "c": 11.041}, "sites": [["Ba", "4c", 0, 0.2496, 0.25], ["La", "4a", 0, 0, 0], ["Au", "4c", 0, 0.5336, 0.25], ["Se", "4c", 0, 0.9194, 0.25], ["Se", "8f", 0, 0.3569, 0.5598]], "relaxed_in": "r²SCAN+rVV10", "starting_structure": "a calculated one from the Open Quantum Materials Database"}, "values": {"electronic_permittivity": 6.84, "refractive_index": 2.62, "principal_refractive_indices": [2.518, 2.649, 2.678], "birefringence": 0.161, "reflectance_below_the_gap": 0.2, "electronic_polarisability_Å3_per_formula_unit": 26.7, "electronic_permittivity_tensor": [[7.17, 0, 0], [0, 6.34, 0], [0, 0, 7.02]], "born_charges_e": [{"site": "Ba", "mean": 3.0, "tensor": [[2.79, 0, 0], [0, 3.56, 0], [0, 0, 2.64]]}, {"site": "La", "mean": 3.81, "tensor": [[4.35, 0, 0], [0, 2.45, 0.46], [0, 0.53, 4.64]]}, {"site": "Au", "mean": 0.71, "tensor": [[0.89, 0, 0], [0, 0.72, 0], [0, 0, 0.52]]}, {"site": "Se1", "mean": -2.63, "tensor": [[-2.64, 0, 0], [0, -2.2, 0], [0, 0, -3.04]]}, {"site": "Se2", "mean": -2.45, "tensor": [[-2.69, 0, 0], [0, -2.26, 0.21], [0, 0.32, -2.38]]}]}, "ground_state": {"method": "r²SCAN+rVV10", "program": "dft", "energy_above_hull_meV_per_atom": 9, "magnetic_order": "none"}, "notes_on_the_results": {"notes": ["Those differ slightly, which adds to the error of any difference between the runs, and can by itself fail a check.", "The field's first k-mesh was too coarse, so HSE06's response is from a finer one."]}, "run_times": {"this_property": ["HSE06 single point (12 atoms, 12 k-points): 14 s on 16 vCPUs (AMD EPYC).", "HSE06 DFPT permittivity and Born charges with their ground state (12 atoms, 12 k-points): 17 min on 16 vCPUs (AMD EPYC).", "r²SCAN DFPT permittivity and Born charges with their ground state (12 atoms, 12 k-points): 4.7 min on 4 vCPUs (AMD EPYC).", "r²SCAN DFPT permittivity and Born charges with their ground state (12 atoms, 81 k-points, further k-points of its own for the field's response): 73 s on 16 vCPUs (AMD EPYC).", "HSE06 DFPT permittivity and Born charges with their ground state (12 atoms, 81 k-points, further k-points of its own for the field's response): 4.9 min on 32 vCPUs (AMD EPYC).", "Together these used 7.9 vCPU-hours."]}}